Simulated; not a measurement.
{"material": "amorphous Si₅₈Li₂₈Al₁₄ oxide", "family": "silicate glasses and oxynitrides", "design": {"base": "Si", "second": "Al", "second_percent": 14, "third": "Li", "third_percent": 28, "fourth": null, "fourth_percent": 0, "nitrogen": 0}, "nominal_atomic_percent": {"Al": 5.58, "Li": 11.16, "O": 60.16, "Si": 23.11}, "method": "One cell of this glass, which learned potentials quenched from the melt and DFT then relaxed. One cell's values scatter about the glass's. Springs kept the hot anions from pairing. So fast a quench leaves more disorder than a real glass has, and the composition may really crystallise or unmix. VASP then calculated the cells in r²SCAN+rVV10 at one k-point, without spin. A cell counts as relaxed if no force is over 0.15 eV/Å. A learned potential proposes how the ions follow a strain or a field, and directions in which it slides are pinned. That can leave one cell's modulus a fifth too high. The moduli are Voigt's averages, an upper bound. Neighbours are counted within 1.32 times the cation's usual distance to its three nearest anions, and their means are over the cations. The mean bond length averages each kind of bond's median. The formation energy is from the elements' crystals and molecules, whose runs had their own cutoff and k-meshes, with no correction. The electrons' responses are plain r²SCAN's. The spectrum is of independent electrons on a finer mesh, with the empty bands raised by HSE06's shift. Tauc's line is fitted where α is 30,000 to 200,000 per cm, and no gap is given where it ends well below the cells' lowest transitions. The index is at 633 nm, from ε∞ in a finite field, with that spectrum's dispersion.", "check_against_measurements": {"summary": "Against measurements on dense films and bulk glasses of oxides and oxynitrides, this method's mean error, and its root-mean-square error in a change, were: density 1% low and 5% (45 cases); Young's modulus 18% low and 21% (29 cases); index 1% high and 3% (34 cases); dielectric constant κ 3% low and 37% (76 cases); Tauc gap 13% low and 23% (31 cases, and 1 with no value). Over amorphous materials of all sorts, they were 1% high and 2% for 50 bond lengths, and 1% high and 13% for 53 coordination numbers. No formation energy or thermal conductivity was compared.", "properties": {"density": {"bar": "met", "least_change_taken_as_resolved": "12%"}, "Young's modulus": {"bar": "missed, with an error in a change of 21% (23% among films), against a bar of 11% and 64% for predicting no change", "least_change_taken_as_resolved": "26%"}, "refractive index": {"bar": "missed, with an error in a change of 4.1% among films, against a bar of 3.5% and 19% for predicting no change", "least_change_taken_as_resolved": "7%"}, "dielectric constant κ": {"bar": "missed, with an error in a change of 37% (45% among films), against a bar of 15% and 90% for predicting no change", "least_change_taken_as_resolved": "57%"}, "Tauc gap": {"bar": "missed, with an error in a change of 23%, against a bar of 9% and 39% for predicting no change", "least_change_taken_as_resolved": "26%"}, "mean bond length": {"bar": "missed, with an error in a change of 2.7% among films, against a bar of 2% and 22% for predicting no change", "least_change_taken_as_resolved": "4%"}, "mean coordination number": {"bar": "missed, with an error in a change of 13% (15% among films), against a bar of 10% and 69% for predicting no change", "least_change_taken_as_resolved": "17%"}}}, "atoms_in_the_cell": {"Al": 5, "Li": 11, "O": 59, "Si": 23}, "density_g_per_cm3": 2.487, "youngs_modulus_gpa": 71.946, "mean_coordination": 4.051, "mean_bond_length_angstrom": 1.744, "formation_energy_ev_per_atom": -2.9, "static_dielectric_constant": 5.991, "refractive_index": 1.545, "tauc_gap_ev": 6.707, "bulk_modulus_gpa": 44.318, "shear_modulus_gpa": 29.26, "electronic_dielectric_constant": 2.36, "hse06_gap_between_levels_at_gamma_ev": 6.094, "failures": [], "structure_from_the_learned_potential": {"cubic_cell_side_angstrom": 10.653, "positions_angstrom": {"Al": [[3.914, 1.595, 6.422], [2.981, 2.574, 1.089], [2.4, 5.986, 0.945], [3.615, 0.053, 2.899], [4.859, 8.463, 2.064]], "Li": [[0.184, 4.162, 5.042], [5.325, 9.991, 4.565], [2.581, 1.084, 9.267], [2.18, 2.452, 4.15], [3.776, 6.786, 4.332], [5.601, 6.384, 6.917], [6.13, 4.901, 4.918], [9.233, 6.42, 4.243], [4.277, 4.105, 9.341], [8.485, 6.292, 6.695], [6.546, 6.086, 9.636]], "O": [[5.291, 7.659, 3.66], [8.797, 9.101, 1.272], [0.514, 3.346, 7.887], [5.212, 10.117, 2.662], [3.719, 10.142, 9.314], [1.058, 9.441, 0.153], [7.692, 0.974, 5.5], [10.249, 6.552, 5.794], [4.173, 2.389, 10.44], [2.446, 5.594, 9.917], [7.858, 7.356, 2.889], [6.411, 2.47, 1.144], [5.131, 1.18, 5.127], [3.057, 9.236, 1.922], [0.949, 9.844, 5.86], [4.982, 1.149, 7.714], [6.853, 2.803, 3.805], [0.124, 9.28, 8.307], [6.922, 5.337, 7.835], [3.158, 10.146, 4.527], [0.776, 2.463, 5.342], [8.251, 6.734, 0.217], [5.726, 4.667, 2.547], [8.991, 10.435, 3.593], [9.822, 2.628, 10.111], [4.505, 5.588, 5.521], [9.106, 9.593, 6.237], [2.348, 1.449, 7.291], [6.126, 0.626, 9.972], [1.418, 7.208, 1.617], [2.415, 8.07, 9.167], [10.045, 4.945, 3.631], [5.539, 9.15, 8.235], [1.593, 1.935, 0.187], [3.533, 3.108, 5.598], [1.573, 6.602, 7.475], [6.262, 3.113, 9.085], [10.626, 7.269, 9.859], [3.071, 1.658, 2.556], [5.335, 5.072, 10.594], [10.373, 5.326, 0.986], [4.233, 7.037, 8.243], [8.263, 4.059, 1.905], [10.409, 0.987, 7.341], [0.475, 9.458, 2.63], [8.549, 3.168, 7.815], [3.195, 4.374, 1.502], [3.31, 9.13, 6.88], [7.231, 6.486, 5.222], [6.212, 8.125, 0.964], [9.531, 5.071, 9.176], [9.952, 0.724, 1.235], [0.097, 3.025, 1.97], [3.32, 4.742, 7.713], [1.904, 5.136, 5.406], [6.455, 3.221, 6.313], [4.004, 6.666, 1.627], [7.056, 9.127, 4.78], [2.088, 7.663, 5.073]], "Si": [[9.696, 6.103, 10.4], [2.802, 6.192, 8.462], [1.523, 8.796, 1.586], [1.162, 6.53, 5.915], [6.825, 7.604, 4.169], [6.506, 2.013, 5.191], [9.813, 3.518, 8.757], [0.883, 8.527, 9.486], [6.843, 3.46, 2.332], [10.462, 10.088, 6.958], [7.033, 3.745, 7.784], [2.383, 9.212, 5.568], [8.255, 10.205, 5.009], [0.89, 2.08, 6.866], [9.698, 10.105, 2.18], [5.792, 2.175, 10.334], [4.728, 5.204, 1.374], [3.859, 8.692, 8.373], [3.356, 4.625, 6.062], [0.053, 2.031, 0.68], [7.741, 7.873, 1.318], [5.215, 10.648, 8.789], [9.84, 4.356, 2.21]]}}, "structure_relaxed_by_dft": {"cubic_cell_side_angstrom": 10.634, "positions_angstrom": {"Al": [[3.914, 1.596, 6.415], [2.97, 2.565, 1.083], [2.366, 5.961, 0.959], [3.62, 0.056, 2.888], [4.841, 8.448, 2.053]], "Li": [[0.162, 4.147, 5.052], [5.305, 9.96, 4.558], [2.605, 1.086, 9.254], [2.185, 2.467, 4.126], [3.732, 6.758, 4.28], [5.608, 6.392, 6.876], [6.104, 4.879, 4.886], [9.203, 6.413, 4.238], [4.274, 4.093, 9.315], [8.46, 6.28, 6.712], [6.488, 6.126, 9.605]], "O": [[5.264, 7.656, 3.656], [8.782, 9.074, 1.275], [0.521, 3.354, 7.862], [5.216, 10.103, 2.643], [3.739, 10.105, 9.311], [1.063, 9.431, 0.16], [7.682, 0.982, 5.505], [10.211, 6.549, 5.8], [4.17, 2.372, 10.428], [2.427, 5.573, 9.912], [7.831, 7.332, 2.89], [6.411, 2.469, 1.147], [5.119, 1.179, 5.115], [3.054, 9.22, 1.921], [0.958, 9.85, 5.849], [4.982, 1.145, 7.704], [6.85, 2.811, 3.805], [0.146, 9.264, 8.287], [6.913, 5.341, 7.829], [3.166, 10.115, 4.509], [0.771, 2.447, 5.325], [8.244, 6.706, 0.228], [5.723, 4.673, 2.546], [8.96, 10.427, 3.59], [9.802, 2.624, 10.084], [4.482, 5.587, 5.502], [9.092, 9.577, 6.231], [2.353, 1.443, 7.283], [6.145, 0.619, 9.955], [1.399, 7.195, 1.636], [2.424, 8.04, 9.162], [10.066, 4.961, 3.616], [5.556, 9.125, 8.202], [1.593, 1.916, 0.174], [3.524, 3.101, 5.587], [1.577, 6.6, 7.459], [6.252, 3.109, 9.071], [10.61, 7.264, 9.843], [3.066, 1.656, 2.552], [5.329, 5.061, 10.58], [10.386, 5.303, 0.965], [4.246, 7.009, 8.253], [8.266, 4.064, 1.907], [10.392, 0.993, 7.344], [0.471, 9.455, 2.637], [8.534, 3.163, 7.786], [3.184, 4.358, 1.505], [3.308, 9.094, 6.869], [7.196, 6.472, 5.227], [6.191, 8.093, 0.952], [9.518, 5.067, 9.145], [9.918, 0.725, 1.228], [0.11, 3.014, 1.963], [3.308, 4.731, 7.704], [1.884, 5.121, 5.399], [6.428, 3.226, 6.305], [3.979, 6.656, 1.632], [7.035, 9.112, 4.781], [2.067, 7.65, 5.051]], "Si": [[9.687, 6.09, 10.375], [2.794, 6.183, 8.462], [1.516, 8.784, 1.597], [1.147, 6.52, 5.904], [6.796, 7.591, 4.168], [6.492, 2.016, 5.187], [9.798, 3.513, 8.73], [0.892, 8.516, 9.475], [6.843, 3.467, 2.329], [10.45, 10.078, 6.948], [7.019, 3.747, 7.773], [2.383, 9.193, 5.556], [8.234, 10.19, 5.009], [0.895, 2.078, 6.854], [9.671, 10.091, 2.18], [5.793, 2.166, 10.32], [4.712, 5.201, 1.374], [3.873, 8.665, 8.359], [3.339, 4.618, 6.053], [0.053, 2.021, 0.668], [7.723, 7.848, 1.316], [5.233, 10.619, 8.772], [9.847, 4.352, 2.203]]}}, "run_times": ["melt and quench on the learned potential PET-MAD-S 1.6 (with VASP's single points, to correct its pressure), 6 runs (98 to 102 atoms): 2,990 to 7,103 s each on 4 vCPUs (AMD EPYC, Intel Xeon).", "r²SCAN+rVV10 relaxation in VASP, 6 runs (98 to 102 atoms): 203 to 361 s each on 16 vCPUs (AMD EPYC, Intel Xeon).", "r²SCAN response to a field in VASP, 4 runs (98 to 102 atoms): 625 to 1,299 s each on 16 vCPUs (AMD EPYC, Intel Xeon).", "r²SCAN+rVV10 force constants in VASP, 4 runs (98 to 102 atoms): 407 to 617 s each on 16 vCPUs (AMD EPYC, Intel Xeon).", "r²SCAN+rVV10 elastic constants in VASP, 6 runs (98 to 102 atoms): 549 to 1,214 s each on 16 vCPUs (AMD EPYC, Intel Xeon).", "HSE06 levels in VASP, 4 runs (98 to 102 atoms): 110 to 142 s each on 16 vCPUs (AMD EPYC, Intel Xeon).", "r²SCAN optical spectrum in VASP, 4 runs (98 to 102 atoms): 435 to 763 s each on 16 vCPUs (AMD EPYC, Intel Xeon).", "r²SCAN response to a field in VASP (again, by damped steps, as the Born charges had missed their sum rule) (99 atoms): 1,650 s on 16 vCPUs (AMD EPYC)."]}